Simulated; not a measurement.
{"formula": "C13H14BN3O", "space_group": "P1", "property": "spin–orbit splittings at the band edges", "method": {"name": "r²SCAN with spin–orbit coupling", "program": "dft", "known_error": "In our tests on 11 semiconductors with no atom heavier than tellurium, r²SCAN's split-off energies were typically 5% under the measured ones (in Carrier and Wei, arXiv:cond-mat/0403409), while its gaps are usually too narrow, and its spin splittings have had only one test against measurement (Sakano et al., arXiv:1205.3005)."}, "notes": ["The bands, and so the gap, were made self-consistent with spin–orbit coupling, with no atom moved.", "Coordinates of k are in the reciprocal axes of the conventional cell.", "The remaining notes are on the crystal's structure and ground state.", "In a crystal of molecules, the gap in r²SCAN+rVV10 was typically 35 to 45% narrower than by G₀W₀ in our tests."], "values": {"r²SCAN_gap_without_the_coupling_eV": 4.87, "r²SCAN_gap_with_the_coupling_eV": 4.87, "valence_top_at": "zone-boundary point k = (0, 0.5, 0.5)", "conduction_bottom_at": "zone-boundary point k = (0.5, 0.5, 0.5)", "valence_spin_splitting_meV": 0, "valence_spin_splitting_coefficient_α_eV_Å": "under 0.05", "conduction_spin_splitting_meV": 0, "conduction_spin_splitting_coefficient_α_eV_Å": "under 0.05"}, "structure": {"cell": {"a": 6.587, "b": 6.626, "c": 7.822, "alpha": 72.97, "beta": 85.67, "gamma": 70.78}, "sites": [["C", "1a", 0, 0, 0], ["C", "1a", 0.0084, 0.2219, 0.0112], ["C", "1a", 0.0915, 0.3877, 0.4157], ["C", "1a", 0.1324, 0.5367, 0.8324], ["C", "1a", 0.1723, 0.3067, 0.8942], ["C", "1a", 0.1969, 0.2969, 0.2639], ["C", "1a", 0.2566, 0.0553, 0.2906], ["C", "1a", 0.2861, 0.6232, 0.7372], ["C", "1a", 0.3664, 0.1642, 0.8535], ["C", "1a", 0.4803, 0.4809, 0.6977], ["C", "1a", 0.5182, 0.2519, 0.7546], ["C", "1a", 0.6634, 0.4512, 0.2368], ["C", "1a", 0.771, 0.0259, 0.4099], ["H", "1a", -0.0201, 0.6476, 0.8619], ["H", "1a", 0.0048, 0.5667, 0.3662], ["H", "1a", 0.1477, 0.8648, 0.0533], ["H", "1a", 0.208, 0.3602, 0.5188], ["H", "1a", 0.247, 0.946, 0.4219], ["H", "1a", 0.2546, 0.8021, 0.6954], ["H", "1a", 0.2716, 0.3938, 0.1588], ["H", "1a", 0.3711, 0.9808, 0.2022], ["H", "1a", 0.4006, -0.0151, 0.8986], ["H", "1a", 0.5997, 0.5481, 0.6219], ["H", "1a", 0.6669, 0.141, 0.721], ["H", "1a", 0.8508, 0.3488, 0.9755], ["H", "1a", 0.8637, 0.9598, 0.0728], ["H", "1a", 0.981, 0.0122, 0.8598], ["B", "1a", 0.8532, 0.2354, 0.3435], ["O", "1a", 0.9471, 0.2667, 0.4893], ["N", "1a", 0.0456, 0.2021, 0.2048], ["N", "1a", 0.529, 0.6083, 0.1599], ["N", "1a", 0.7111, 0.8738, 0.462]], "relaxed_in": "r²SCAN+rVV10", "starting_structure": "a measured one from the Crystallography Open Database"}, "ground_state": {"method": "r²SCAN+rVV10", "program": "dft", "energy_above_hull_meV_per_atom": 272, "magnetic_order": "none"}, "notes_on_the_results": {"notes": ["Without the coupling, neither edge is a threefold level that lies clear of the other bands, so no split-off energy is given.", "Spins at the valence edge: the band's two branches lie within 1 meV of each other. Near the zone-boundary point k = (0, 0.5, 0.5) they have no splitting that is linear in k, or one with a coefficient under 0.05 eV Å.", "Spins at the conduction edge: the band's two branches lie within 1 meV of each other. Near the zone-boundary point k = (0.5, 0.5, 0.5) they have no splitting that is linear in k, or one with a coefficient under 0.05 eV Å.", "The remaining notes are on the crystal's structure and ground state.", "Its volume ends 6% smaller than in the measured structure from which it began. The calculation leaves out thermal and zero-point expansion."]}, "run_times": {"this_property": ["r²SCAN single point, 2 runs (32 atoms): 5 s (36 k-points) and 15 s (140 k-points) on 16 vCPUs (AMD EPYC).", "r²SCAN single point with band energies, 3 runs (32 atoms, 36 k-points): from 7 s (bands at 15 k-points) to 16 s (bands at 156 k-points) on 16 vCPUs (AMD EPYC), summing to 36 s.", "r²SCAN+SOC single point with band energies (32 atoms, 36 k-points, with a search for the band edges over many further k-points): 52 s on 16 vCPUs (AMD EPYC).", "Together these used 29 vCPU-minutes."]}}